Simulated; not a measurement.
{"formula": "K2HfCl8", "space_group": "C2/m", "property": "spin–orbit splittings at the band edges", "method": {"name": "r²SCAN with spin–orbit coupling", "program": "dft", "known_error": "In our tests on 11 semiconductors with no atom heavier than tellurium, r²SCAN's split-off energies were typically 5% under the measured ones (in Carrier and Wei, arXiv:cond-mat/0403409), while its gaps are usually too narrow, and its spin splittings have had only one test against measurement (Sakano et al., arXiv:1205.3005)."}, "notes": ["The bands, and so the gap, were made self-consistent with spin–orbit coupling, with no atom moved.", "The crystal has an inversion, which with time reversal keeps every level twofold, so no band's spins are split.", "Coordinates of k are in the reciprocal axes of the conventional cell.", "The remaining notes are on the crystal's structure and ground state.", "The gap of a halide in r²SCAN+rVV10 is typically 25 to 35% too narrow, by our tests."], "values": {"r²SCAN_gap_without_the_coupling_eV": 3.25, "r²SCAN_gap_with_the_coupling_eV": 3.25, "valence_top_at": "zone-boundary point k = (0, 0, 0.5)", "conduction_bottom_at": "zone-boundary point k = (0, 0, 0.5)", "valence_spin_splitting_meV": 0, "valence_spin_splitting_coefficient_α_eV_Å": 0, "conduction_spin_splitting_meV": 0, "conduction_spin_splitting_coefficient_α_eV_Å": 0}, "structure": {"cell": {"a": 11.686, "b": 8.768, "c": 7.58, "beta": 116.94}, "sites": [["K", "4i", 0.2627, 0, 0.6288], ["Hf", "2a", 0, 0, 0], ["Cl", "4i", 0.2037, 0, 0.9808], ["Cl", "4i", 0.4186, 0, 0.3667], ["Cl", "8j", 0.0837, 0.1956, 0.2598]], "relaxed_in": "r²SCAN+rVV10", "starting_structure": "a calculated one from the Alexandria database"}, "ground_state": {"method": "r²SCAN+rVV10", "program": "dft", "energy_above_hull_meV_per_atom": 56, "magnetic_order": "none"}, "notes_on_the_results": {"notes": ["Without the coupling, neither edge is a threefold level that lies clear of the other bands, so no split-off energy is given."]}, "run_times": {"this_property": ["r²SCAN single point, 2 runs (11 atoms): 9 s (36 k-points) and 11 s (5×5×5 k-mesh) on 4 vCPUs (AMD EPYC).", "r²SCAN single point with band energies (11 atoms, 36 k-points, bands at 64 k-points): 7 s on 16 vCPUs (AMD EPYC).", "r²SCAN single point with band energies (11 atoms, 36 k-points, bands at 20 k-points): 11 s on 4 vCPUs (AMD EPYC).", "r²SCAN+SOC single point with band energies (11 atoms, 36 k-points, with a search for the band edges over many further k-points): 8 s on 16 vCPUs (AMD EPYC).", "Together these used 6.1 vCPU-minutes."]}}